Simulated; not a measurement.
{"property": "formation energy and charge levels of a defect in a 2D semiconductor or insulator", "host": "monolayer MoS₂ (2H)", "formula": "MoS2", "defect": "Ru on a site of Mo beside O on a site of S", "symbol": "Ru_Mo–O_S", "series": ["Atoms on a site of Mo, beside O on a site of S, in monolayer MoS₂, with what is put in changing", "Monolayers with Ru on the site of a cation beside O on the site of an anion, with the host changing"], "method": "Plane-wave PAW DFT in our DFT code, on a free-standing monolayer that repeats only in its plane, with no symmetry and no vibrations. r²SCAN+rVV10 made 88 rough relaxations in a cell of 48 sites at one k-point, from different sites, remade bonds, random moves and net spins, and from the lowest neutral shapes among 120 relaxations in a learned potential. The search had no starts from the learned potential PET-MAD. In 3,051 other cases its starts gave a neutral form over 0.1 eV (4% of a typical gap) below the other first starts' in 1.0%, and such a form of another defect in 2.4%. That test covered only neutral states. r²SCAN+rVV10 relaxed the lowest few at each charge in the main cell of 108 sites at Γ, and HSE06, which has no dispersion here, relaxed the lowest few of those, and each charge's shape at the next. r²SCAN+rVV10 also tried HSE06's lowest. rev-vdW-DF2 relaxed only r²SCAN+rVV10's lowest, or failing that HSE06's. Each of these three functionals has its own lattice, which is held. Forces were brought under 0.025 eV/Å. The charges from −2 to +2 were tried. The screened hybrid is a single point on HSE06's structure. It is r²SCAN with a share of exact exchange that follows the sheet's calculated screening, from 6% at short range to 100% at long range. Spin–orbit coupling is only in the values that name it, which are single points with any moment along the normal. Each listed charge's lowest state in the main cell was tested by our DFT code's search for lower electronic states. A charged cell is corrected to a lone defect by our own form of the dielectric-slab correction (after Komsa and others, Phys. Rev. X 4, 031044), with r²SCAN+rVV10's static polarisabilities and the far atoms' potentials.", "lab_check_and_known_error": "This kind missed its lab check for levels, sites and ionisation energies, and passed it for the type of doping. The levels were measured by tunnelling in Mo and W dichalcogenides on substrates, while these sheets are free, and are themselves uncertain by 0.1 to 0.35 eV. With spin–orbit shifts added, HSE06's one-electron levels missed 21 measured depths by 0.30 eV on average (14% of the gap, against a mark of 10%), mostly by being shallower, and ordered 87% of clearly different pairs rightly. Its charge transition levels missed 12 by 0.29 eV (15%), the screened hybrid's by 0.27 (14%), and both ordered only 55% rightly. HSE06 had the measured type of doping in 24 of 26 cases, and the site, shape or spin in 10 of 14, some of them measured on thicker crystals, and two hosts' ionisation energies missed by 3% on average. Before doubtful measurements were set aside those were 25 of 29, 10 of 15 and, for three hosts, 6%. No formation energy was checked against a measurement. In r²SCAN+rVV10, and mostly in Mo and W dichalcogenides, a cell about twice as large moved formation energies and levels by 0.02 eV on average (under 1% of the mean energy or gap), though a shallow carrier's can move by 0.2. In that functional VASP repeated 49 formation energies to 0.02 eV on average (0.7% of their mean size), and 99 levels to under 0.01 eV (0.3% of the gap). In 59 cases from across this kind, a search with three times the starts found an HSE06 state that was over 0.1 eV lower (4% of a typical gap) at 10 of 195 charges, by up to 0.85 eV, though at none in a Mo or W dichalcogenide.", "definitions": "A defect counts as named while its guests stay near their sites and no other atom leaves its own by most of a bond. Other defects of the same atoms, such as swaps, weren't searched in full. Charge transition levels are thermodynamic, between the lowest shapes and spins found at each charge, and include the weakly screened energy of charging a sheet in vacuum. Of the band gaps, only the screened hybrid's and G₀W₀'s have that energy too, so a level just beyond another method's edge (a negative depth) can be inside a free sheet's gap. The screened hybrid's depths can be a few tenths of an eV too large, as its gap is mostly wider than G₀W₀'s and lacks spin–orbit coupling. A substrate or a dielectric would narrow the gap, and make donors and acceptors shallower. A carrier spreads over the cell if its mean weight on the outer half of the atoms is over 60% of that on all. A charge that is only such a carrier isn't counted, and a method that doesn't hold a charge has no value for its levels. A defect that is positive at mid-gap acts as a donor, and one that is negative as an acceptor, while a neutral one may still be a deep trap. There two charges are given where a level lies within 0.1 eV, and a neutral defect's spread carrier counts as given up. The screening length is 2π times the in-plane polarisability. One-electron levels are Kohn–Sham eigenvalues above that method's valence band, aligned by the far atoms with no charge correction. They're among the ten bands on either side of the last filled one, less those that spread over the cell. Without spin or spin–orbit coupling each holds two electrons. HSE06's solid reservoirs have r²SCAN+rVV10's cells, which are scaled to its own minimum unless they hold layers, chains or molecules. In a limit that is rich in one of the host's elements, the monolayer sets the other's, and no further compound is considered. A method in which the monolayer is unstable against its elements has no such limits. Heights count from the bent sheet, and nearest atoms are in Å from the defect's middle, with z along the normal. Moments are Hirshfeld's. A small v is a vacancy.", "notes": ["HSE06 suits metals poorly, so its formation energies that rest on metallic Ru are less sure, though the levels don't rest on that. In HSE06, r²SCAN+rVV10 and rev-vdW-DF2 that metal has a cohesion of about 5.3, 6.7 and 7.2 eV an atom.", "Ru_Mo–O_S(0) is counted, in r²SCAN+rVV10 and the runs that start from it, with another shape. There: One Ru lies 0.27 Å along the normal and 0.19 Å sideways from a site of Mo, with 5 S at 2.30 (×2), 2.33 and 2.37 (×2) Å and 6 Mo at 3.03 (×2), 3.17 (×2) and 3.32 (×2) Å. One O lies 0.34 Å inwards and 0.38 Å sideways from a site of S, with 2 Mo at 1.96 Å. The two sites are 2.40 Å apart. The Ru and the O are 2.85 Å apart.", "In r²SCAN+rVV10 the level to the charge -2 lies well inside the conduction band, and isn't listed."], "host_values": {"lattice_constants_Å": {"HSE06": [3.15], "r²SCAN+rVV10": [3.172], "rev-vdW-DF2": [3.17]}, "bonds_in_HSE06_Å": {"Mo–S": [2.39]}, "band_gap_eV": {"HSE06": 2.22, "screened hybrid": 2.75, "r²SCAN+rVV10": 1.77, "rev-vdW-DF2": 1.73, "r²SCAN+rVV10 with spin–orbit coupling": 1.73, "G₀W₀ from r²SCAN, on HSE06's structure": 2.49}, "valence_band_from_the_vacuum_eV": {"HSE06": -6.38, "screened hybrid": -6.66, "r²SCAN+rVV10": -6.16, "rev-vdW-DF2": -6.16, "r²SCAN+rVV10 with spin–orbit coupling": -6.12}, "static_screening_length_in_r²SCAN+rVV10_Å": 42.2, "formation_energy_eV_per_formula_unit": {"HSE06": -2.92, "r²SCAN+rVV10": -2.78, "rev-vdW-DF2": -2.68}}, "formation_energy_when_neutral_eV": {"caution": "Some of these results are doubtful; see the notes after them.", "from hcp Ru, O₂ gas, bcc Mo and α-S": {"HSE06": 1.99, "r²SCAN+rVV10": 1.79, "rev-vdW-DF2": 1.7}, "on the two limits": "They are lower bounds, since a guest's own compounds with the host's elements may form first, which can raise them by several eV.", "Mo-rich, with Ru from hcp Ru and O from O₂ gas": {"HSE06": 0.53, "r²SCAN+rVV10": 0.41, "rev-vdW-DF2": 0.36}, "S-rich, with Ru from hcp Ru and O from O₂ gas": {"HSE06": -0.93, "r²SCAN+rVV10": -0.98, "rev-vdW-DF2": -0.98}, "notes_on_the_results": {"caution": ["At the charge 0, r²SCAN+rVV10 has another shape or spin than HSE06, and rev-vdW-DF2 starts from that."]}}, "energy_to_part_it_into_its_two_neutral_defects_eV": {"HSE06": -0.18, "r²SCAN+rVV10": -0.12, "rev-vdW-DF2": -0.13}, "charge_with_the_Fermi_level_at_mid_gap": {"HSE06": "0", "screened hybrid": "0", "r²SCAN+rVV10": "0", "rev-vdW-DF2": "0"}, "charges_stable_within_the_gap": {"HSE06": [1, 0, -1], "screened hybrid": [2, 1, 0, -1]}, "charge_transition_levels": [{"transition": "(+2/+1)", "from_the_vacuum_eV": {"HSE06": -6.5, "screened hybrid": -6.45, "r²SCAN+rVV10": -6.46, "rev-vdW-DF2": -6.42, "r²SCAN+rVV10 with spin–orbit coupling": -6.46}, "above_the_valence_band_eV": {"HSE06": -0.13, "screened hybrid": 0.21, "r²SCAN+rVV10": -0.3, "rev-vdW-DF2": -0.26, "r²SCAN+rVV10 with spin–orbit coupling": -0.33}, "below_the_conduction_band_eV": {"HSE06": 2.35, "screened hybrid": 2.55, "r²SCAN+rVV10": 2.07, "rev-vdW-DF2": 1.99, "r²SCAN+rVV10 with spin–orbit coupling": 2.06}}, {"transition": "(+1/0)", "caution": "Some of these results are doubtful; see the notes after them.", "from_the_vacuum_eV": {"HSE06": -5.56, "screened hybrid": -5.48, "r²SCAN+rVV10": -5.56, "rev-vdW-DF2": -5.63, "r²SCAN+rVV10 with spin–orbit coupling": -5.56}, "above_the_valence_band_eV": {"HSE06": 0.81, "screened hybrid": 1.18, "r²SCAN+rVV10": 0.6, "rev-vdW-DF2": 0.53, "r²SCAN+rVV10 with spin–orbit coupling": 0.57}, "below_the_conduction_band_eV": {"HSE06": 1.41, "screened hybrid": 1.58, "r²SCAN+rVV10": 1.17, "rev-vdW-DF2": 1.2, "r²SCAN+rVV10 with spin–orbit coupling": 1.16}, "notes_on_the_results": {"caution": ["At the charge 0, r²SCAN+rVV10 has another shape or spin than HSE06, and rev-vdW-DF2 starts from that."]}}, {"transition": "(0/-1)", "caution": "Some of these results are doubtful; see the notes after them.", "from_the_vacuum_eV": {"HSE06": -4.41, "screened hybrid": -4.45, "r²SCAN+rVV10": -4.45, "rev-vdW-DF2": -4.44, "r²SCAN+rVV10 with spin–orbit coupling": -4.45}, "above_the_valence_band_eV": {"HSE06": 1.96, "screened hybrid": 2.21, "r²SCAN+rVV10": 1.71, "rev-vdW-DF2": 1.72, "r²SCAN+rVV10 with spin–orbit coupling": 1.67}, "below_the_conduction_band_eV": {"HSE06": 0.26, "screened hybrid": 0.54, "r²SCAN+rVV10": 0.06, "rev-vdW-DF2": 0.01, "r²SCAN+rVV10 with spin–orbit coupling": 0.06}, "notes_on_the_results": {"caution": ["At the charge 0, r²SCAN+rVV10 has another shape or spin than HSE06, and rev-vdW-DF2 starts from that."]}}], "agreement_of_the_methods": "HSE06, r²SCAN+rVV10 and rev-vdW-DF2 agree on the sign of the formation energy from the elements, and span 0.29 eV, or 15% of the largest. HSE06, screened hybrid, r²SCAN+rVV10 and rev-vdW-DF2 agree on its charge at mid-gap. From the vacuum, the 4 functionals' (+2/+1) levels span 0.08 eV, or 4% of HSE06's gap. From the vacuum, the 4 functionals' (+1/0) levels span 0.15 eV, or 7% of HSE06's gap. From the vacuum, the 4 functionals' (0/-1) levels span 0.04 eV, or 2% of HSE06's gap.", "states": [{"charge": 2, "method": "HSE06", "net_spin_μB": 0, "structure": "One Ru lies 0.06 Å along the normal and 0.08 Å sideways from a site of Mo, with 1 O at 2.07 Å, 5 S at 2.35 (×3) and 2.37 (×2) Å and 6 Mo at 3.02 (×2), 3.13 (×2) and 3.20 (×2) Å. One O lies 0.52 Å inwards from a site of S, with 2 Mo at 2.03 Å and 1 Ru at 2.07 Å. The two sites are 2.39 Å apart. The Ru and the O are 2.07 Å apart.", "Bader_charges_e": ["Ru +0.68", "O -1.00"], "one_electron_levels_in_the_gap_eV": {"HSE06": ["1.40: empty, 51% on Mo, 30% on S, 18% on Ru", "1.47: empty, 46% on Mo, 25% on S, 23% on Ru, 7% on O", "1.59: empty, 39% on Mo, 36% on S, 23% on Ru", "2.21: empty, 42% on S, 30% on Ru, 21% on Mo, 7% on O"], "r²SCAN+rVV10 with spin–orbit coupling": ["0.86 (×2): empty", "0.93 (×2): empty", "1.07 (×2): empty", "1.48 (×2): empty", "1.65 (×2): empty"]}, "charge_correction_eV": 2.98, "nearest_atoms": ["Ru 0.00 -0.88 -0.11", "O 0.00 0.88 0.98", "Mo -1.50 1.74 -0.09", "Mo 1.50 1.74 -0.09", "S 1.52 -1.80 1.47", "S -1.52 -1.80 1.47", "S 1.56 -1.86 -1.57", "S -1.56 -1.86 -1.57", "S 0.00 0.85 -1.71", "S -3.08 0.87 1.51", "S 3.08 0.87 1.50", "S -1.54 3.53 1.50", "S 1.54 3.53 1.50", "Mo 1.57 -3.67 -0.02", "Mo -1.57 -3.67 -0.02", "Mo 3.13 -0.95 -0.04", "Mo -3.13 -0.95 -0.04"]}, {"charge": 1, "method": "HSE06", "net_spin_μB": 1, "structure": "One Ru lies 0.08 Å along the normal and 0.21 Å sideways from a site of Mo, with 1 O at 2.06 Å, 5 S at 2.33, 2.36 (×2) and 2.39 (×2) Å and 6 Mo at 2.94 (×2), 3.12 (×2) and 3.37 (×2) Å. One O lies 0.49 Å inwards and 0.12 Å sideways from a site of S, with 2 Mo at 2.02 Å and 1 Ru at 2.06 Å. The two sites are 2.39 Å apart. The Ru and the O are 2.06 Å apart.", "largest_moments_μB": ["Mo 0.31", "Mo 0.31", "Ru 0.30"], "Bader_charges_e": ["Ru +0.70", "O -1.00"], "one_electron_levels_in_the_gap_eV": {"HSE06": ["0.42: up, filled, 49% on Mo, 31% on S, 17% on Ru", "1.72: up, empty, 54% on Mo, 23% on S, 18% on Ru, 5% on O", "1.94: up, empty, 46% on Mo, 35% on S, 18% on Ru", "1.63: down, empty, 54% on Mo, 28% on S, 17% on Ru", "1.82: down, empty, 46% on Mo, 25% on S, 24% on Ru, 5% on O", "2.06: down, empty, 41% on Mo, 37% on S, 20% on Ru"], "r²SCAN+rVV10 with spin–orbit coupling": ["0.52: filled", "1.14: empty", "1.18: empty", "1.25: empty", "1.39: empty", "1.48: empty", "1.73: empty"]}, "charge_correction_eV": 0.75, "nearest_atoms": ["Ru 0.00 -0.86 -0.13", "O 0.00 0.86 1.00", "Mo -1.50 1.66 -0.09", "Mo 1.50 1.66 -0.09", "S 1.46 -1.91 1.44", "S -1.46 -1.91 1.44", "S 0.00 0.82 -1.74", "S 1.50 -1.99 -1.55", "S -1.50 -1.99 -1.55", "S -1.55 3.44 1.50", "S 1.55 3.44 1.50", "S 3.06 0.75 1.50", "S -3.06 0.75 1.50", "Mo 3.11 -1.07 -0.05", "Mo -3.11 -1.07 -0.05", "Mo 1.56 -3.84 -0.02", "Mo -1.56 -3.84 -0.02", "Mo 0.00 4.39 -0.05"], "next_states_found": [{"higher_by_eV": {"HSE06": 0.11}, "net_spin_μB": 1, "structure": "One Ru lies 0.14 Å along the normal from a site of Mo, with 5 S at 2.32 (×2), 2.34 and 2.37 (×2) Å, 1 O at 2.38 Å and 6 Mo at 3.13 (×5) and 3.14 Å. One O lies 0.44 Å inwards and 0.19 Å sideways from a site of S, with 2 Mo at 1.99 Å and 1 Ru at 2.38 Å. The two sites are 2.39 Å apart. The Ru and the O are 2.38 Å apart."}]}, {"charge": 0, "method": "HSE06", "net_spin_μB": 0, "structure": "One Ru lies 0.09 Å along the normal and 0.34 Å sideways from a site of Mo, with 1 O at 2.04 Å, 5 S at 2.30, 2.36 (×2) and 2.39 (×2) Å and 6 Mo at 2.86 (×2), 3.10 (×2) and 3.52 (×2) Å. One O lies 0.47 Å inwards and 0.20 Å sideways from a site of S, with 2 Mo at 2.02 Å and 1 Ru at 2.04 Å. The two sites are 2.39 Å apart. The Ru and the O are 2.04 Å apart.", "Bader_charges_e": ["Ru +0.69", "O -1.00"], "one_electron_levels_in_the_gap_eV": {"HSE06": ["0.69: filled, 54% on Mo, 29% on S, 15% on Ru", "1.98: empty, 57% on Mo, 23% on S, 17% on Ru"], "r²SCAN+rVV10 with spin–orbit coupling": ["0.53 (×2): filled", "1.45 (×2): empty", "1.53 (×2): empty"]}, "nearest_atoms": ["Ru 0.00 -0.84 -0.14", "O 0.00 0.84 1.02", "Mo -1.50 1.60 -0.10", "Mo 1.50 1.60 -0.10", "S 1.40 -2.02 1.40", "S -1.40 -2.02 1.40", "S 1.44 -2.10 -1.53", "S -1.44 -2.10 -1.53", "S 0.00 0.79 -1.76", "S -1.55 3.37 1.50", "S 1.55 3.37 1.50", "S 3.04 0.65 1.49", "S -3.04 0.65 1.49", "Mo 3.08 -1.17 -0.06", "Mo -3.08 -1.17 -0.05", "Mo 1.53 -4.00 -0.02", "Mo -1.53 -4.00 -0.02", "Mo 0.00 4.31 -0.05"], "next_states_found": [{"higher_by_eV": {"HSE06": 0.02}, "net_spin_μB": 0, "structure": "One Ru lies 0.26 Å along the normal and 0.19 Å sideways from a site of Mo, with 5 S at 2.29 (×2), 2.32 and 2.36 (×2) Å and 6 Mo at 3.01 (×2), 3.14 (×2) and 3.29 (×2) Å. One O lies 0.33 Å inwards and 0.38 Å sideways from a site of S, with 2 Mo at 1.95 Å. The two sites are 2.39 Å apart. The Ru and the O are 2.84 Å apart."}, {"higher_by_eV": {"HSE06": 0.24}, "net_spin_μB": 2, "structure": "One Ru lies 0.08 Å along the normal and 0.19 Å sideways from a site of Mo, with 1 O at 2.10 Å, 5 S at 2.33 (×2), 2.37 (×2) and 2.38 Å and 6 Mo at 2.92, 3.04, 3.06, 3.27 (×2) and 3.34 Å. One O lies 0.50 Å inwards and 0.11 Å sideways from a site of S, with 2 Mo at 2.02 and 2.04 Å and 1 Ru at 2.10 Å. The two sites are 2.39 Å apart. The Ru and the O are 2.09 Å apart."}]}, {"charge": -1, "method": "HSE06", "net_spin_μB": 1, "structure": "One Ru lies 0.27 Å along the normal and 0.32 Å sideways from a site of Mo, with 5 S at 2.26, 2.30 (×2), 2.35 and 2.42 Å and 6 Mo at 2.90, 2.97, 3.04, 3.31 (×2) and 3.50 Å. One O lies 0.37 Å inwards and 0.35 Å sideways from a site of S, with 2 Mo at 1.93 and 1.96 Å. The two sites are 2.39 Å apart. The Ru and the O are 2.89 Å apart.", "largest_moments_μB": ["Ru 0.36", "Mo 0.32", "Mo 0.11", "S 0.11"], "Bader_charges_e": ["Ru +0.55", "O -1.04"], "one_electron_levels_in_the_gap_eV": {"HSE06": ["0.48: up, filled, 28% on Mo, 28% on S, 27% on Ru, 17% on O", "1.12: up, filled, 46% on Mo, 34% on S, 18% on Ru", "0.08: down, filled, 58% on Mo, 35% on S, 7% on O", "0.65: down, filled, 29% on Mo, 29% on Ru, 28% on S, 14% on O", "2.15: down, empty, 60% on Mo, 26% on S, 13% on Ru"], "r²SCAN+rVV10 with spin–orbit coupling": ["0.08 (×2): filled", "0.14: filled", "0.62: filled", "0.75: filled", "1.15: filled", "1.62: empty"]}, "charge_correction_eV": 0.77, "nearest_atoms": ["Ru 0.08 -1.23 -0.33", "O -0.08 1.23 1.17", "Mo 1.38 1.79 0.04", "Mo -1.57 1.84 0.04", "S -1.53 -1.76 1.40", "S 1.70 -1.95 -1.74", "S 1.49 -1.86 1.38", "S -1.68 -1.86 -1.66", "S -0.08 0.78 -1.54", "S 1.50 3.62 1.57", "S -1.62 3.66 1.58", "Mo 1.59 -3.70 -0.12", "Mo -1.62 -3.65 -0.09", "Mo 3.10 -0.97 -0.06", "S 3.00 0.85 1.54", "S -3.15 0.89 1.56", "Mo -3.20 -0.90 -0.02", "Mo -0.05 4.55 0.01", "S -0.04 -4.60 -1.63"], "next_states_found": [{"higher_by_eV": {"HSE06": 0.12}, "net_spin_μB": 1, "structure": "One Ru lies 0.09 Å along the normal and 0.33 Å sideways from a site of Mo, with 1 O at 2.07 Å, 5 S at 2.31, 2.34, 2.37 (×2) and 2.39 Å and 6 Mo at 2.84, 2.92, 3.05, 3.26, 3.48 and 3.52 Å. One O lies 0.47 Å inwards and 0.20 Å sideways from a site of S, with 2 Mo at 2.02 Å and 1 Ru at 2.07 Å. The two sites are 2.39 Å apart. The Ru and the O are 2.06 Å apart."}, {"higher_by_eV": {"HSE06": 0.34}, "net_spin_μB": 3, "structure": "One Ru lies 0.16 Å along the normal and 0.11 Å sideways from a site of Mo, with 5 S at 2.30 (×2), 2.35 and 2.40 (×2) Å, 1 O at 2.40 Å and 6 Mo at 3.08 (×2), 3.17 (×2) and 3.23 (×2) Å. One O lies 0.50 Å inwards and 0.13 Å sideways from a site of S, with 2 Mo at 2.00 Å and 1 Ru at 2.40 Å. The two sites are 2.39 Å apart. The Ru and the O are 2.39 Å apart."}]}], "lowest_neutral_shapes_of_the_search": [{"method": "r²SCAN+rVV10, roughly, in the small cell", "above_the_lowest_eV": 0.0, "net_spin_μB": 0, "structure": "One Ru lies 0.26 Å along the normal and 0.20 Å sideways from a site of Mo, with 5 S at 2.29 (×2), 2.33 and 2.38 (×2) Å and 6 Mo at 3.04 (×2), 3.17 (×2) and 3.31 (×2) Å. One O lies 0.33 Å inwards and 0.39 Å sideways from a site of S, with 2 Mo at 1.96 Å. The two sites are 2.40 Å apart. The Ru and the O are 2.86 Å apart."}, {"method": "r²SCAN+rVV10, roughly, in the small cell", "above_the_lowest_eV": 0.07, "net_spin_μB": 0, "structure": "One Ru lies 0.08 Å along the normal and 0.33 Å sideways from a site of Mo, with 1 O at 2.06 Å, 5 S at 2.31, 2.38 (×2) and 2.42 (×2) Å and 6 Mo at 2.88 (×2), 3.12, 3.14 and 3.53 (×2) Å. One O lies 0.46 Å inwards and 0.19 Å sideways from a site of S, with 2 Mo at 2.03 Å and 1 Ru at 2.06 Å. The two sites are 2.40 Å apart. The Ru and the O are 2.07 Å apart."}, {"method": "r²SCAN+rVV10, roughly, in the small cell", "above_the_lowest_eV": 0.24, "net_spin_μB": 2, "structure": "One Ru lies 0.15 Å along the normal and 0.17 Å sideways from a site of Mo, with 5 S at 2.29, 2.33 (×2), 2.39 and 2.47 Å, 1 O at 2.45 Å and 6 Mo at 3.04 (×2), 3.12, 3.14 and 3.33 (×2) Å. One O lies 0.47 Å inwards and 0.15 Å sideways from a site of S, with 2 Mo at 2.00 Å and 1 Ru at 2.45 Å. The two sites are 2.40 Å apart. The Ru and the O are 2.45 Å apart."}, {"method": "r²SCAN+rVV10, roughly, in the small cell", "above_the_lowest_eV": 0.69, "net_spin_μB": 0, "structure": "One Ru lies 0.17 Å along the normal and 0.22 Å sideways from a site of Mo, with 1 O at 2.06 Å, 4 S at 2.31, 2.33 (×2) and 2.39 Å and 6 Mo at 2.93, 3.01, 3.10, 3.21, 3.32 and 3.36 Å. From it, that site's other neighbours are 1 S at 3.06 Å. One O lies 0.44 Å inwards and 0.12 Å sideways from a site of S, with 2 Mo at 2.04 Å and 1 Ru at 2.06 Å. The two sites are 2.40 Å apart. The Ru and the O are 2.07 Å apart."}], "run_times": ["r²SCAN+rVV10 single point in our DFT code (48 atoms): 16 s on 4 vCPUs (AMD EPYC).", "r²SCAN+rVV10 rough relaxations of the search, up to eight in turn, in our DFT code, 19 runs (48 atoms): 72 to 1,348 s each on 4 vCPUs (AMD EPYC 9755).", "relaxations with a learned potential, and not DFT (48 atoms): 3 s on one shared H100.", "r²SCAN+rVV10 single point in our DFT code, 6 runs (108 atoms): 28 to 133 s each on 16 vCPUs (AMD EPYC, AMD EPYC 9755).", "r²SCAN+rVV10 relaxation in our DFT code, 15 runs (108 atoms): 110 to 334 s each on 16 vCPUs (AMD EPYC 9755, Intel Xeon 6975P-C).", "HSE06 single point in our DFT code (108 atoms): 13 s on one H200.", "HSE06 relaxation in our DFT code, 16 runs (108 atoms): 12 to 36 s each on one H100.", "HSE06 search for a lower electronic state in our DFT code, 5 runs (108 atoms): 39 to 68 s each on one H100.", "r²SCAN+rVV10 search for a lower electronic state in our DFT code, 6 runs (108 atoms): 341 to 770 s each on 16 vCPUs (AMD EPYC 9755).", "screened hybrid single point in our DFT code (108 atoms): 24 s on one H200.", "screened hybrid single point with a search for a lower electronic state in our DFT code, 4 runs (108 atoms): 41 to 113 s each on one H100.", "rev-vdW-DF2 single point in our DFT code (108 atoms): 30 s on 16 vCPUs (AMD EPYC).", "rev-vdW-DF2 relaxation with a search for a lower electronic state in our DFT code, 4 runs (108 atoms): 103 to 485 s each on 16 vCPUs (AMD EPYC 9755).", "r²SCAN+rVV10 spin–orbit single point in our DFT code (108 atoms): 11 s on one H200.", "r²SCAN+rVV10 spin–orbit single point with a search for a lower electronic state in our DFT code, 4 runs (108 atoms): 20 to 37 s each on one H100."]}